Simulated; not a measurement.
{"formula": "La3Mg4", "space_group": "I4/mmm", "property": "optical response and colour of a metal", "method": {"name": "r²SCAN", "program": "dft", "known_error": "In our tests on 21 metals, its reflectance near 633 nm missed the measured one by 4 percentage points in the median, but by 19 to 28 in copper, TiN and AuAl₂, and in an earlier test by 38 in VN."}, "notes": ["The spectrum is that of independent particles, without local fields or spin–orbit coupling. The free electrons' damping isn't calculated, but taken as 0.1 eV. The transitions between bands are smeared by 0.1 eV, and their lifetimes, which would smooth peaks and dips, are left out.", "A reflectance is a flat surface's at normal incidence, and the colour is that of its mirror reflection in daylight. They and ε are means over polarisations. The film is free-standing and has that mean ε, and the sunlight is AM1.5G. The sphere is far smaller than the wavelength, and a value for a range is a mean over photon energy.", "r²SCAN misplaces the f levels of La, so the transitions from or to them are unreliable.", "The lowest plasmon is taken as the first energy at which ε₁ rises through zero with an ε₂ under 2, or under 5 if that zero is sharp. The strongest peak of energy loss can lie far higher. Over 8 eV ε₁ often grazes zero, so the plasmon can be many eV wide, and another zero could have counted. Its energy hasn't been tested against measurement."], "values": {"unscreened_plasma_energy_of_free_electrons_eV": 4.19, "least_unscreened_plasma_energy_over_polarisations_eV": 2.99, "polarisation_of_plasmon_and_onset": "across c", "lowest_plasmon_eV": 10.5, "interband_onset_eV": null, "reflectance_percent": {"450 nm": 66, "550 nm": 71, "633 nm": 69, "650 nm": 69}, "permittivity_at_633_nm": {"ε1": -14, "ε2": 21}, "interband_ε2": {"0.5 eV": 58, "0.75 eV": 55, "1 eV": 43, "1.25 eV": 34, "1.5 eV": 29, "2 eV": 20, "3 eV": 7.7, "5 eV": 3.0}, "plasmonic_quality_−ε1/ε2_at_633_nm": 0.63, "colour_CIELAB": {"L*": 87, "a*": -2, "b*": 3, "C*": 4}, "sunlight_absorbed_by_an_opaque_piece_percent": 31, "daylight_through_a_10_nm_film_percent": 23, "width_of_hyperbolic_range_eV": 0.0, "absorption_of_a_small_sphere_in_water_um2_per_um3": {"400 to 700 nm": 18, "700 to 1350 nm": 4.1}, "mean_interband_ε2_from_800_to_2500_nm": 43}, "structure": {"cell": {"a": 3.507, "c": 33.474}, "sites": [["La", "2a", 0, 0, 0], ["La", "4e", 0, 0, 0.2945], ["Mg", "4e", 0, 0, 0.1305], ["Mg", "4e", 0, 0, 0.4257]], "relaxed_in": "r²SCAN", "starting_structure": "a calculated one from the Alexandria database"}, "ground_state": {"method": "r²SCAN", "program": "dft", "energy_above_hull_meV_per_atom": 82, "magnetic_order": "none"}, "notes_on_the_results": {"notes": ["The free electrons' plasma energy is 4.19 eV (4.7 across c and 3.0 along c). The plasmon is given for light polarised across c, where the crystal conducts best. With the transitions between bands, the lowest plasmon lies at 10.50 eV, where that polarisation's ε₁ rises through zero and ε₂, with the free electrons' part, is 0.24.", "For light polarised across c, the ε₂ of the transitions between bands is already over 1 at 0.3 eV, the lowest energy that is looked at, so no onset is given. A clear window, in which it stays under 1 just above the plasmon, is looked for only where the plasmon lies under 5 eV.", "At 633 nm, depending on the polarisation, it reflects 68% across c and 72% along c, a contrast of 4 points.", "The absorption of a small sphere of it in water has no strong, clear peak between 0.5 and 5 eV, but rises to 170 μm² per μm³ by 5 eV. The sphere's plasmon needs ε₁ near −3.5 and a small ε₂."]}, "run_times": {"this_property": ["r²SCAN single point with independent-particle optics (7 atoms, 288 k-points, 131 bands, k·p interpolation between the k-points): 2.1 min on 4 vCPUs (Intel Xeon)."]}}